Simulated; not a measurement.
{"formula": "ScTaCoRu", "space_group": "P4mm", "property": "optical response and colour of a metal", "method": {"name": "r²SCAN", "program": "dft", "known_error": "In our tests on 21 metals, its reflectance near 633 nm missed the measured one by 4 percentage points in the median, but by 19 to 28 in copper, TiN and AuAl₂, and in an earlier test by 38 in VN."}, "notes": ["The spectrum is that of independent particles, without local fields or spin–orbit coupling. The free electrons' damping isn't calculated, but taken as 0.1 eV. The transitions between bands are smeared by 0.1 eV, and their lifetimes, which would smooth peaks and dips, are left out.", "A reflectance is a flat surface's at normal incidence, and the colour is that of its mirror reflection in daylight. They and ε are means over polarisations. The film is free-standing and has that mean ε, and the sunlight is AM1.5G. The sphere is far smaller than the wavelength, and a value for a range is a mean over photon energy.", "These are the figures of the magnetic order that is given, and can change much with that order. The plasma energy and colour can be far off if the moments are false.", "The lowest plasmon is taken as the first energy at which ε₁ rises through zero with an ε₂ under 2, or under 5 if that zero is sharp. The strongest peak of energy loss can lie far higher. Over 8 eV ε₁ often grazes zero, so the plasmon can be many eV wide, and another zero could have counted. Its energy hasn't been tested against measurement.", "The remaining notes are on the crystal's structure and ground state.", "r²SCAN puts the magnetic metals Cr, Fe and Co too low in energy beside many of their compounds, so one that has been made can seem unstable, most of all where that element is among its competing phases.", "r²SCAN can give a metal moments that are too large, or that the real one lacks, and can choose the wrong order."], "structure": {"cell": {"a": 3.133, "c": 6.37}, "sites": [["Sc", "1a", 0, 0, 0], ["Ta", "1a", 0, 0, 0.4914], ["Co", "1b", 0.5, 0.5, 0.2635], ["Ru", "1b", 0.5, 0.5, 0.7279]], "relaxed_in": "r²SCAN", "starting_structure": "a calculated one from the Alexandria database"}, "values": {"unscreened_plasma_energy_of_free_electrons_eV": 3.79, "least_unscreened_plasma_energy_over_polarisations_eV": 3.62, "polarisation_of_plasmon_and_onset": "none, as they are those of the mean ε", "lowest_plasmon_eV": 13.92, "interband_onset_eV": null, "reflectance_percent": {"450 nm": 53, "550 nm": 50, "633 nm": 48, "650 nm": 49}, "permittivity_at_633_nm": {"ε1": 12, "ε2": 20}, "interband_ε2": {"0.5 eV": 23, "0.75 eV": 12, "1 eV": 13, "1.25 eV": 17, "1.5 eV": 19, "2 eV": 19, "3 eV": 21, "5 eV": 14}, "colour_CIELAB": {"L*": 76, "a*": -1, "b*": -3, "C*": 3}, "sunlight_absorbed_by_an_opaque_piece_percent": 49, "daylight_through_a_10_nm_film_percent": 20, "width_of_hyperbolic_range_eV": 0.0, "absorption_of_a_small_sphere_in_water_um2_per_um3": {"400 to 700 nm": 8.9, "700 to 1350 nm": 4.4}, "mean_interband_ε2_from_800_to_2500_nm": 15}, "ground_state": {"method": "r²SCAN", "program": "dft", "energy_above_hull_meV_per_atom": 21, "magnetic_order": "ferromagnetic"}, "notes_on_the_results": {"notes": ["The free electrons' plasma energy is 3.79 eV (3.9 across c and 3.6 along c). The mean ε₁ first rises through zero at 0.86 eV, but with an ε₂ of 14 that is too damped to count as a plasmon. The lowest zero that is sharp, or has little loss, is the plasmon at 13.92 eV.", "Up to 8 eV, the mean ε₂ of the transitions between bands has a local peak of 24 at 2.6 eV. It is already over 1 at 0.3 eV, the lowest energy that is looked at, so no onset is given. A clear window, in which it stays under 1 just above the plasmon, is looked for only where the plasmon lies under 5 eV.", "Between 0.5 and 5 eV, a small sphere of it in water absorbs with its most prominent peak at 0.84 eV, where its cross-section for each volume is 6.1 μm² per μm³ and ε is −1.1 + 14i. By 5 eV that cross-section has risen further, to 37. The sphere's plasmon needs ε₁ near −3.5 and a small ε₂."]}, "run_times": {"this_property": ["r²SCAN single point with independent-particle optics (4 atoms, 3,456 k-points, 70 bands, k·p interpolation between the k-points, spin-polarised): 2.8 min on 4 vCPUs (AMD EPYC)."]}}